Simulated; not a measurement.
{"formula": "SrCoAsO6", "space_group": "P312", "property": "band gap and magnetic moments under pressure", "method": {"name": "r²SCAN+U (U = 2.3 eV on Co), from cells of slightly less and more volume with the shape and atoms relaxed, at 0 K", "program": "dft", "known_error": "In our tests of r²SCAN on nine mostly stiff crystals without moments, the gap's dE/d ln V was on average 1.0 eV from the measured one and its dE/dP 7 meV per GPa, though a soft crystal's error per GPa can be many times that, and those tests say nothing of a magnet's slopes."}, "notes": ["The remaining notes are on the crystal's structure and ground state.", "In our tests on oxides, the gap in r²SCAN with a U missed measured ones by 0.5 eV on average, and was about as often too wide as too narrow.", "r²SCAN+U can choose the wrong magnetic order, or give one to a crystal that really has none."], "caution": "Some of these results are doubtful; see the notes after them.", "structure": {"cell": {"a": 4.875, "c": 5.413}, "sites": [["Sr", "1a", 0, 0, 0], ["Co", "1d", "1/3", "2/3", 0.5], ["As", "1f", "2/3", "1/3", 0.5], ["O", "6l", 0.3896, 0.0032, 0.3073]], "relaxed_in": "r²SCAN+U (U = 2.3 eV on Co)", "starting_structure": "a calculated one from the Alexandria database"}, "values": {"gap_slope_with_pressure_meV_per_GPa": -2.1, "gap_slope_with_log_volume_eV": 0.23, "least_direct_gap_slope_with_log_volume_eV": 0.32, "log_moment_slope_with_log_volume": 0.54, "hydrostatic_bulk_modulus_GPa": 110}, "ground_state": {"method": "r²SCAN+U", "program": "dft", "energy_above_hull_meV_per_atom": 136, "band_gap_eV": 0.98, "magnetic_order": "antiferromagnetic"}, "notes_on_the_results": {"notes": ["With 2% less and more volume (steps of 0.02 in ln V), and the shape and atoms relaxed, in the same magnetic order, the pressure changes by +2.30 and −2.09 GPa, which is a bulk modulus of 110 GPa. Each 1% of volume changes a by 0.21% and c by 0.58%.", "The r²SCAN+U gap changes by −5 meV when squeezed and by +5 meV when stretched, so dE/d ln V is 0.23 eV and dE/dP is −2.1 meV per GPa.", "The least direct gap changes by −7 meV when squeezed and by +6 meV when stretched, so its dE/d ln V is 0.32 eV and its dE/dP is −3.0 meV per GPa.", "The integral of the spin density's size, which is 0.25 μB per atom, changes by −1.05% when squeezed and by +1.12% when stretched, so d ln m/d ln V is 0.54.", "A slope of under 1 eV in the volume is within the method's error, so even its sign is unsure."]}, "run_times": {"this_property": ["r²SCAN+U relaxation in a fixed cell, 7 runs (18 atoms, 180 k-points, spin-polarised): from 19 s (2 steps) to 94 s (5 steps) on 16 vCPUs, summing to 6.0 min.", "r²SCAN+U single point with band energies, 3 runs (18 atoms, 180 k-points, bands at 72 k-points, spin-polarised): 46 to 62 s each on 16 vCPUs (Intel Xeon), summing to 2.8 min.", "Together these used 2.3 vCPU-hours."]}}